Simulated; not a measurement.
{"formula": "CaMg14ZnO16", "space_group": "Pmmm", "property": "band gap", "method": {"name": "HSE06, without phonons or spin–orbit coupling, but for the values that name the coupling", "program": "dft", "known_error": "In our tests on crystals other than halides to which it gave 4 to 6 eV, HSE06 missed 14 measured band gaps by 0.4 eV on average, nearly always too narrow, and 28 edges of absorption by as much, either way."}, "notes": ["Whether the gap is direct is left open, since the calculated cell is nearly 16 copies of a smaller one, whose bands it folds together."], "values": {"band_gap_eV": 5.35, "gap_type": null, "least_direct_gap_eV": null, "band_gap_with_spin_orbit_eV": 5.35}, "structure": {"cell": {"a": 4.277, "b": 8.479, "c": 8.517}, "sites": [["Ca", "1a", 0, 0, 0], ["Mg", "1c", 0, 0, 0.5], ["Mg", "1g", 0, 0.5, 0.5], ["Mg", "2o", 0.5, 0.2564, 0], ["Mg", "2p", 0.5, 0.2509, 0.5], ["Mg", "2s", 0.5, 0, 0.2558], ["Mg", "2t", 0.5, 0.5, 0.2508], ["Mg", "4u", 0, 0.2537, 0.2539], ["Zn", "1e", 0, 0.5, 0], ["O", "1b", 0.5, 0, 0], ["O", "1d", 0.5, 0, 0.5], ["O", "1f", 0.5, 0.5, 0], ["O", "1h", 0.5, 0.5, 0.5], ["O", "2m", 0, 0.2627, 0], ["O", "2n", 0, 0.2518, 0.5], ["O", "2q", 0, 0, 0.2635], ["O", "2r", 0, 0.5, 0.2574], ["O", "4v", 0.5, 0.2503, 0.2496]], "relaxed_in": "r²SCAN", "starting_structure": "a calculated one from the Alexandria database"}, "ground_state": {"method": "r²SCAN", "program": "dft", "energy_above_hull_meV_per_atom": 42, "band_gap_eV": 4.27, "magnetic_order": "none"}, "notes_on_the_results": {"notes": ["Spin–orbit coupling doesn't change the gap in r²SCAN on this structure, and so is taken not to change HSE06's."]}, "run_times": {"this_property": ["HSE06 single point with band energies (32 atoms, 45 k-points, bands at 5 k-points): 38 s on 16 vCPUs (AMD EPYC).", "r²SCAN+SOC single point with band energies (32 atoms, 32 k-points, with a search for the band edges over many further k-points): 29 s on 16 vCPUs (AMD EPYC).", "Together these used 18 vCPU-minutes.", "Of these, the runs added for a study of the band edges with spin–orbit coupling (methods run: r²SCAN+SOC) used 7.7 vCPU-minutes.", "A calculation may also rest on runs that weren't added for it."]}}